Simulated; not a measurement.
{"formula": "FeNi4Ir2", "space_group": "C2/m", "property": "band gap", "method": {"name": "HSE06, without phonons or spin–orbit coupling", "program": "dft", "known_error": "In our tests HSE06 closed several narrow gaps, of up to 0.3 eV, and an optical one of 0.75 eV. A zero can also be false where the real crystal has a lower symmetry."}, "notes": ["The remaining notes are on the crystal's structure and ground state.", "r²SCAN puts the magnetic metals Cr, Fe and Co too low in energy beside many of their compounds, so one that has been made can seem unstable, most of all where that element is among its competing phases.", "r²SCAN can give a metal moments that are too large, or that the real one lacks, and can choose the wrong order."], "values": {"band_gap_eV": 0.0}, "structure": {"cell": {"a": 8.074, "b": 3.64, "c": 5.772, "beta": 98.37}, "sites": [["Fe", "2a", 0, 0, 0], ["Ni", "4i", 0.142, 0, 0.4322], ["Ni", "4i", 0.4309, 0, 0.2939], ["Ir", "4i", 0.2859, 0, 0.8455]], "relaxed_in": "r²SCAN", "starting_structure": "a calculated one from the Alexandria database"}, "ground_state": {"method": "r²SCAN", "program": "dft", "energy_above_hull_meV_per_atom": 61, "band_gap_eV": 0.0, "band_gap_with_spin_orbit_eV": 0.0, "magnetic_order": "ferromagnetic"}, "notes_on_the_results": {"notes": ["Neither spin has a gap at the Fermi level in HSE06."]}, "run_times": {"this_property": ["HSE06 single point with band energies (7 atoms, 240 k-points, bands at 14 k-points, spin-polarised): 60 s on 16 vCPUs (AMD EPYC).", "HSE06 single point (7 atoms, 240 k-points, spin-polarised): 50 s on 16 vCPUs (AMD EPYC).", "Together these used 29 vCPU-minutes."]}}